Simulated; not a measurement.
{"formula": "VMnPd6", "space_group": "P4/mmm", "property": "altermagnetism and spin splitting", "method": {"name": "r²SCAN", "program": "dft", "known_error": "Its classing of a given order agreed with a second analysis for all 137 antiferromagnets in our tests, so it is as sure as the calculated order and structure."}, "notes": ["In the calculated order, spins are opposed in all of the Mn–Mn pairs at 3.89 Å and in all of the V–V pairs at 3.89 Å. The real crystal's pattern can be another.", "The remaining notes are on the crystal's structure and ground state.", "r²SCAN can give a metal moments that are too large, or that the real one lacks, and can choose the wrong order."], "structure": {"cell": {"a": 3.888, "c": 7.784}, "sites": [["V", "1a", 0, 0, 0], ["Mn", "1b", 0, 0, 0.5], ["Pd", "1c", 0.5, 0.5, 0], ["Pd", "1d", 0.5, 0.5, 0.5], ["Pd", "4i", 0, 0.5, 0.2448]], "relaxed_in": "r²SCAN", "starting_structure": "a calculated one from the Alexandria database"}, "values": {"is_altermagnet": false, "largest_spin_moment_within_a_sphere_μB": 4.26}, "ground_state": {"method": "r²SCAN", "program": "dft", "energy_above_hull_meV_per_atom": 0, "magnetic_order": "antiferromagnetic"}, "notes_on_the_results": {"notes": ["It isn't an altermagnet, since a translation takes one spin's atoms to the other's, which makes the two spins' bands the same at every k-point. None of the orders that were searched is one."]}}